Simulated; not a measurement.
{"formula": "Ga2AlSb3", "space_group": "I-4m2", "property": "point defect", "of": {"defect": "Ga on Al's site"}, "method": {"name": "HSE06 supercell at one k-point, with the atoms held where r²SCAN+rVV10 left them after a search in PBEsol, and corrected for its size", "program": "VASP 6.6.1, with our DFT code for the band gap and the permittivities, and pydefect 0.10.1 for the correction", "known_error": "This sort of defect wasn't checked systematically, but donors' levels deeper than 0.1 eV were 0.3 eV from measured ones on average, and anion vacancies' 0.5 eV."}, "notes": ["Charges from +2 to −2 were calculated, in a supercell of 54 atoms whose images lie 13.0 Å apart. There, at one mean-value k-point, away from Γ, VASP relaxed 16 defect structures with PBEsol, and then, with r²SCAN+rVV10, the best at each charge that the defect held. A relaxation stops, often at its first step in the second functional, once it is predicted to gain under 4 meV more in the first or 8 meV in the second, and that gain is counted. One that runs out of steps may have up to 50 meV left. The size correction (after Kumagai and Oba) uses a static permittivity of 14.3 to 14.4 by axis.", "An electron that might trap itself beside it wasn't sought. Only the nearest neighbours are listed, so longer bonds may be left out.", "The remaining notes are on the crystal's structure and ground state.", "Without spin–orbit coupling, a narrow gap in r²SCAN+rVV10 of a compound of Sb, Te, Hg or Tl can be too wide as well as too narrow.", "With spin–orbit coupling a gap in r²SCAN+rVV10 is usually too narrow, so it needn't be nearer the real one than the gap without."], "values": {"host_band_gap_eV": 1.18, "stable_charges": [0], "transition_levels": []}, "structure": {"cell": {"a": 4.329, "c": 18.37}, "sites": [["Ga", "4e", 0, 0, 0.3328], ["Al", "2a", 0, 0, 0], ["Sb", "2c", 0, 0.5, 0.25], ["Sb", "4f", 0, 0.5, 0.584]], "relaxed_in": "r²SCAN+rVV10", "starting_structure": "a guess, made by putting other elements into another crystal's structure, and relaxing or resizing it with learned potentials"}, "ground_state": {"method": "r²SCAN+rVV10", "program": "our DFT code", "energy_above_hull_meV_per_atom": 3, "magnetic_order": "none"}, "notes_on_the_results": {"notes": ["VASP then ran HSE06 on one of the defect's structures and on the perfect cell, with the atoms held. Those are the states that were stable in r²SCAN or might become so, and the hybrid hasn't tested any other charge. The valence-band top is the perfect cell's highest level, moved by r²SCAN's step from its k-point to the true top, and the gap of 1.2 eV is HSE06's by our DFT code. These values leave out spin–orbit coupling, which narrows the ground state's gap by 0.21 eV.", "The defect is neutral at every Fermi level, with no level found in the gap. No positive state was found to be stable in the gap. No negative state was found to be stable in the gap.", "Counting from the valence-band top, the study from r²SCAN+rVV10's energies, in the same gap, has no level in the gap.", "At a charge of 0, it has 4 Sb at 2.65 Å, where Al had 4 Sb at 2.66 Å."]}, "run_times": {"this_property": ["Our DFT code, r²SCAN single point, 2 runs (6 atoms): 6 s (64 k-points) and 9 s (243 k-points) on 4 vCPUs (AMD EPYC).", "Our DFT code, r²SCAN single point with band energies, 3 runs (6 atoms, 147 k-points): from 7 s (bands at 4 k-points) to 14 s (bands at 92 k-points) on 4 vCPUs (AMD EPYC), summing to 29 s.", "Our DFT code, HSE06 single point with band energies (6 atoms, 147 k-points, bands at 3 k-points): 72 s on 16 vCPUs (AMD EPYC).", "Our DFT code, r²SCAN DFPT Γ-point phonons, permittivity and Born charges with their ground state (6 atoms, 147 k-points, 1,176-point k-mesh for the density and further k-points of its own for the field's response): 53 s on 16 vCPUs (AMD EPYC).", "pydefect, finite-size charge corrections, 14 runs: 2 s each on 4 vCPUs (Intel Xeon), summing to 28 s.", "Its runs, timed or not, include those on the perfect crystal, and the semilocal search for the defect's structures."]}}